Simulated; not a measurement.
{"formula": "K2NaAsCl6", "space_group": "R-3", "property": "refractive index and optical absorption", "method": {"name": "r²SCAN+rVV10 by independent particles, moved to HSE06's gap, without excitons, local fields, phonons or spin–orbit coupling", "program": "dft", "known_error": "In our tests on 54 crystals with direct gaps over 1.2 eV, it missed the refractive index measured below the gap by 3% on average, while Abbe numbers were about a quarter too high, and absorption near the edge was often only half the measured."}, "notes": ["The onsets rest on HSE06's gap, which is too narrow in such halides, and leave out excitons, which lower a real edge and so take back part of that error. In our tests on five, that gap lay from 1.5 eV under the measured edge of absorption to 0.3 above it.", "Coordinates of k are in the reciprocal axes of the conventional cell.", "The remaining notes are on the crystal's structure and ground state.", "The gap of a halide in r²SCAN+rVV10 is typically 25 to 35% too narrow, by our tests."], "values": {"refractive_index_at_long_wavelengths": 1.87, "electronic_permittivity": 3.5, "refractive_index_at_589_nm": 1.94, "refractive_index_at_589_nm_by_polarisation": {"across c": 1.94, "along c": 1.93}, "birefringence_at_long_wavelengths": 0.006, "birefringence_at_589_nm": 0.003, "abbe_number": 18, "onset_of_direct_absorption_at_1_per_μm_eV": 4.23, "onset_above_band_gap_eV": 0.05, "onset_of_direct_absorption_at_10_per_μm_eV": 4.39, "direct_absorption_at_589_nm_per_μm": 0, "efficiency_of_an_ideal_solar_cell_0.5_μm_thick_by_direct_absorption_percent": 0.0}, "structure": {"cell": {"a": 7.314, "c": 17.018}, "sites": [["K", "6c", 0, 0, 0.2536], ["Na", "3a", 0, 0, 0], ["As", "3b", 0, 0, 0.5], ["Cl", "18f", 0.0211, 0.4359, 0.2497]], "relaxed_in": "r²SCAN+rVV10", "starting_structure": "a calculated one from the Alexandria database"}, "ground_state": {"method": "r²SCAN+rVV10", "program": "dft", "energy_above_hull_meV_per_atom": 22, "magnetic_order": "none"}, "notes_on_the_results": {"notes": ["Every transition is moved up by 0.62 eV, which makes the least direct gap 4.22 eV, as in HSE06. The band gap in HSE06 is 4.17 eV, and without phonons nothing is absorbed between the two.", "The transition across r²SCAN+rVV10's least direct gap, at the zone-boundary point k = (0, 0, 1.5), is allowed: its Kane energy 2|p|²/m is 1.57 eV, as a mean over polarisations (0.00 across c and 4.7 along c).", "Some polarisation reaches 1 per μm at 4.22 eV, and at 4.35 eV all of them do, a spread of 0.13 eV. By axis, it is first reached at 4.35 eV across c and 4.22 eV along c.", "Up to 11 eV, the mean ε₂, smoothed by 0.1 eV, has peaks of 5.8 at 5.0 eV, 6.1 at 6.6 eV and 4.4 at 9.9 eV."]}, "run_times": {"this_property": ["HSE06 single point with band energies (10 atoms, 3×3×3 k-mesh, bands at 4 k-points): 21 s on 16 vCPUs (Intel Xeon).", "r²SCAN+rVV10 single point with independent-particle optics (10 atoms, 4×4×4 k-mesh, 90 bands, k·p interpolation between the k-points): 46 s on 4 vCPUs (Intel Xeon).", "r²SCAN+rVV10 single point with independent-particle optics (10 atoms, 4×4×4 k-mesh, 1 k-point for the optics, 24 empty bands): 29 s on 4 vCPUs (Intel Xeon).", "Together these used 11 vCPU-minutes."]}}